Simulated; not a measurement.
{"formula": "Ti3FeNi2", "space_group": "Cmmm", "property": "magnetocrystalline anisotropy and orbital moments", "method": {"name": "r²SCAN with spin–orbit coupling, in the projected form, by second variation, summed by tetrahedra", "program": "dft", "known_error": "On 20 ferromagnetic metals in our tests, given their measured structures and orders, it had the measured easy direction for 16 and the anisotropy constant within a factor of two for 10, but another order can reverse its sign. r²SCAN has no unique form for spins that can tilt. On 60 random magnets with small cells, in the DFT code but with smearing, older PAW data and coarser k-meshes, the spin–orbit part in its multicollinear form, which we trust less, differed from the projected form's by a median of 21%, and had the other sign for 6. In the projected form, second variation came within 10% of self-consistent runs for 56 of the 58 of those that had both."}, "notes": ["The anisotropy is for 0 K, and includes the dipolar energy. We haven't tested the orbital moments against measurements.", "An element's sites are numbered as they come in the structure.", "The remaining notes are on the crystal's structure and ground state.", "r²SCAN puts the magnetic metals Cr, Fe and Co too low in energy beside many of their compounds, so one that has been made can seem unstable, most of all where that element is among its competing phases.", "r²SCAN can give a metal moments that are too large, or that the real one lacks, and can choose the wrong order."], "values": {"anisotropy_constant_MJ_per_m3": 0.072, "anisotropy_energy_meV_per_magnetic_atom": 0.036, "easy_axis": "b", "hard_axis": "c", "direction_is_clear_of_the_k_point_error": true, "orbital_moments_μB": {"spins along b": {"Ti1": -0.018, "Ti2": -0.003, "Fe": 0.03, "Ni": 0.004}, "spins along a": {"Ti1": -0.001, "Ti2": -0.008, "Fe": 0.026, "Ni": 0.004}}}, "structure": {"cell": {"a": 4.213, "b": 12.639, "c": 3.01}, "sites": [["Ti", "2a", 0, 0, 0], ["Ti", "4i", 0, 0.3373, 0], ["Fe", "2c", 0.5, 0, 0.5], ["Ni", "4j", 0, 0.1725, 0.5]], "relaxed_in": "r²SCAN", "starting_structure": "a calculated one from the Alexandria database"}, "ground_state": {"method": "r²SCAN", "program": "dft", "energy_above_hull_meV_per_atom": 45, "magnetic_order": "antiferromagnetic"}, "notes_on_the_results": {"notes": ["In the calculated order, spins are parallel out to 6.02 Å, and opposed in all of the Fe–Fe pairs at 6.66 Å and in all at 7.31 Å. The real crystal's pattern can be another.", "Spin–orbit coupling is added to the collinear state by second variation. In r²SCAN the spin moments within atomic spheres are Ti1 ±0.57, Ti2 ±0.31, Fe ±1.72, Ni ±0.05 μB. The magnetic atoms are taken to be those of Fe.", "The easiest direction is b. Spins along a cost 0.0360 meV per magnetic atom more, and along c, the hardest, 0.0722. The barrier between the first two is K = 0.072 MJ/m³, to within about 0.007 from the k-points and how they are summed.", "In meV per magnetic atom, the energy along a less that along b is made of +0.0276 from spin–orbit coupling in second variation with smearing, +0.0022 from removing the smearing and +0.0062 from the dipolar fields between the atoms (without a sample's shape). Half the change in each element's spin–orbit energy is Ti +0.0162, Fe +0.0072, Ni +0.0039. That splits what two elements cause together equally between them, and would add up to the first part if second order were exact.", "Orbital moments are means over a site's atoms, projected on orthogonalised (Löwdin) atomic orbitals, in second variation, and positive where parallel to the atom's spin.", "The dipolar part is summed over the spin density of the run without spin–orbit coupling. It leaves out each atom's field on itself, taking an atom to be all the points that lie nearest to it. With touching spheres as the atoms, it would be +0.0061 meV per magnetic atom, in place of +0.0062.", "In its projected form, r²SCAN sees the spin density only along the direction that is being tested, so a tilt of the spins away from that direction has no exchange field.", "The finest k-mesh has 2,352 points. The directions' energies are summed on it by tetrahedra, which have no smearing but converge more slowly with the k-mesh. The density, the spin and orbital moments and the elements' shares have a Gaussian smearing of 0.1 eV. The PAW data and the cutoff, of 561 eV, are the defaults of the DFT code."]}, "run_times": {"this_property": ["r²SCAN single point (12 atoms, 294 k-points, spin-polarised): 44 s on 8 vCPUs (Intel Xeon).", "NumPy and SciPy, dipolar sum over the spin density: 10 s on 8 vCPUs (Intel Xeon).", "r²SCAN single point with force-theorem magnetic anisotropy, continued from the converged state (12 atoms, 294 k-points, 2,352-point k-mesh for the non-self-consistent bands, spin-polarised): 10 min on 8 vCPUs (Intel Xeon).", "Together these used 91 vCPU-minutes."]}}